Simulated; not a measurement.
{"formula": "Cu2ZnGeSe4", "space_group": "I-4", "property": "spin–orbit splittings at the band edges", "method": {"name": "r²SCAN with spin–orbit coupling", "program": "dft", "known_error": "In our tests on 11 semiconductors with no atom heavier than tellurium, r²SCAN's split-off energies were typically 5% under the measured ones (in Carrier and Wei, arXiv:cond-mat/0403409), while its gaps are usually too narrow, and its spin splittings have had only one test against measurement (Sakano et al., arXiv:1205.3005)."}, "notes": ["The bands, and so the gap, were made self-consistent with spin–orbit coupling, with no atom moved.", "The remaining notes are on the crystal's structure and ground state.", "r²SCAN puts Cu's and Ag's filled d levels too high, so such a compound's gap is typically 0.6 to 1.1 eV too narrow, and can close."], "caution": "Some of these results are doubtful; see the notes after them.", "structure": {"cell": {"a": 5.599, "c": 11.109}, "sites": [["Cu", "2a", 0, 0, 0], ["Cu", "2c", 0, 0.5, 0.25], ["Zn", "2b", 0, 0, 0.5], ["Ge", "2d", 0, 0.5, 0.75], ["Se", "8g", 0.2462, 0.2452, 0.1256]], "relaxed_in": "r²SCAN", "starting_structure": "a calculated one from the Open Quantum Materials Database"}, "values": {"r²SCAN_gap_without_the_coupling_eV": 0.31, "r²SCAN_gap_with_the_coupling_eV": 0.28, "valence_top_at": "Γ", "conduction_bottom_at": "Γ", "valence_split_off_energy_eV": 0.15, "valence_spin_splitting_meV": 0, "valence_spin_splitting_coefficient_α_eV_Å": 0.13, "conduction_spin_splitting_meV": 0, "conduction_spin_splitting_coefficient_α_eV_Å": 0.15}, "measured": ["Measured: band gap 1.38 eV (powder, diffuse reflectance)."], "ground_state": {"method": "r²SCAN", "program": "dft", "energy_above_hull_meV_per_atom": 3, "magnetic_order": "none"}, "notes_on_the_results": {"notes": ["r²SCAN's gap with the coupling, 0.28 eV, is well under HSE06's with spin–orbit coupling, 0.98, which can make the spin splittings many times too large.", "Without the coupling, the valence edge at Γ has three levels within 81 meV. With it, the second pair of levels there lies 61 meV lower than the first, and the third 197 meV lower. That fits one threefold level which the crystal field has split, with a split-off energy of 155 meV, though the levels' orbitals weren't examined.", "Without the coupling, the conduction edge isn't a threefold level that lies clear of the other bands, so it gets no split-off energy.", "Spins at the valence edge: the band's two branches lie within 1 meV of each other. Near Γ they part by 2αk, with a linear coefficient α of 0.13 eV Å across [0 0 1] and next to nothing along it. The spins turn the opposite way to k as k goes round the point, in Dresselhaus's pattern. Their component along any one axis makes up at most 50% of their squared length, with each direction of k weighted by its splitting squared. By the same measure, Rashba's pattern makes up 0%.", "Spins at the conduction edge: the band's two branches lie within 1 meV of each other. Near Γ they part by 2αk, with a linear coefficient α of 0.15 eV Å across [0 0 1] and next to nothing along it. The spins turn the opposite way to k as k goes round the point, in Dresselhaus's pattern. Their component along any one axis makes up at most 50% of their squared length, with each direction of k weighted by its splitting squared. By the same measure, Rashba's pattern makes up 0%."]}, "run_times": {"this_property": ["r²SCAN+SOC single point with band energies (8 atoms, 5×5×5 k-mesh, with a search for the band edges over many further k-points): 17 s on 16 vCPUs (AMD EPYC)."]}}